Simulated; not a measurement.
{"formula": "Ti5AuSn3", "space_group": "Ima2", "property": "relaxed structure and formation energy", "method": {"name": "r²SCAN", "program": "dft", "known_error": "On alloys and other crystals with few anions or none in our tests, it missed measured formation enthalpies by 0.05 eV per atom and volumes by 1.5% on average. Its competing phases and elements may have used any of our builds. Put on one zero, their energies agreed within 0.13 meV per atom in nine of ten, but about one magnetic run in fifty ended in another state."}, "notes": ["A learned potential took the relaxation's first steps, and DFT finished it. No distortion of lower symmetry was looked for, except any that an order of spins or orbitals brings, so the crystal may be unstable against one.", "The values with spin–orbit coupling rest on a further run, with no atom moved and the spins started along c. All the others leave it out.", "The hull is built from a list of measured and predicted phases of these elements, in the same method. Most of those were relaxed by a learned potential and then loosely by DFT, which in a few left the potential's cell as it was.", "In our tests the cohesive energies of 22 transition metals missed by 0.4 eV per atom on average, and a compound carries its elements' errors in proportion.", "The states at the Fermi level are averaged over about 0.1 eV.", "A label such as Ti1 counts that element's sites, in the structure's order.", "The formation energy is relative to ω-Ti (lower in r²SCAN than its usual form), fcc Au and grey Sn.", "r²SCAN puts grey tin, the reference for Sn, about 0.1 eV per atom too far below white tin, the metal (against the real difference in Mehl et al., arXiv:2010.07168). So a metal's formation energy can be about 0.1 eV too high for each Sn atom, as our fit to measured intermetallics also finds, with a wide scatter. That changes its energy above the hull only where elemental Sn is a competing phase.", "r²SCAN can give a metal moments that are too large, or that the real one lacks, and can choose the wrong order."], "caution": "Some of these results are doubtful; see the notes after them.", "values": {"formation_energy_eV_per_atom": -0.408, "energy_above_hull_meV_per_atom": 5, "cohesive_energy_eV_per_atom": 4.48, "band_gap_eV": 0.0, "states_at_fermi_level_per_eV_per_atom": 0.68, "unenhanced_sommerfeld_coefficient_mJ_per_K2_per_mol_of_atoms": 1.6, "density_g_per_cm3": 7.85, "volume_Å3_per_atom": 18.62, "magnetic_order": "ferrimagnetic", "kind_of_order_is_decided_in_this_method": false, "net_moment_μB_per_formula_unit": 0.33, "formation_energy_with_spin_orbit_eV_per_atom": -0.415, "band_gap_with_spin_orbit_eV": 0.0, "states_at_fermi_level_with_spin_orbit_per_eV_per_atom": 0.69, "dimensions_of_bonding": 3, "is_polar": true, "nearest_neighbours_Å": {"Ti–Au": 2.63, "Ti–Sn": 2.75, "Ti–Ti": 2.75}, "neighbours": {"Ti1, Ti3 and Ti4": "2 Au at 2.69 to 2.79 Å, 5 Sn at 2.78 to 2.98 Å and 4 Ti at 3.09 to 3.40 Å", "Ti2 and Ti5": "2 Au at 2.63 to 2.86 Å, 5 Sn at 2.75 to 3.08 Å and 6 Ti at 3.17 to 3.48 Å", "Ti6": "7 Ti at 2.85 to 3.35 Å and 6 Sn at 2.88 to 2.93 Å", "Ti7": "8 Ti at 2.75 to 3.48 Å and 6 Sn at 2.95 to 2.99 Å", "Au": "6 Ti at 2.63 to 2.86 Å, 2 Au at 2.85 and 2.86 Å and 2 Sn at 3.10 and 3.25 Å", "Sn1 and Sn2": "9 Ti at 2.79 to 2.96 Å", "Sn3": "9 Ti at 2.75 to 2.90 Å and 2 Sn at 3.32 Å", "Sn4": "9 Ti at 2.78 to 3.08 Å and 2 Au at 3.10 Å", "Sn5": "9 Ti at 2.79 to 2.98 Å, 1 Au at 3.25 Å and 1 Sn at 3.32 Å"}, "lowest_mixture_of_other_formulas": [{"formula": "Ti6Sn5", "space_group": "P6_3/mmc", "share_of_atoms": 0.611, "formation_energy_eV_per_atom": -0.397, "structure_is_from": "the Materials Project"}, {"formula": "TiAu", "space_group": "Pmma", "share_of_atoms": 0.222, "formation_energy_eV_per_atom": -0.478, "structure_is_from": "the Materials Project"}, {"formula": "Ti2Sn", "space_group": "P6_3/mmc", "share_of_atoms": 0.167, "formation_energy_eV_per_atom": -0.382, "structure_is_from": "the Materials Project"}], "energy_above_that_mixture_meV_per_atom": 5}, "structure": {"cell": {"a": 11.3, "b": 14.356, "c": 8.263}, "sites": [["Ti", "4a", 0, 0, 0], ["Ti", "4b", 0.25, 0.0161, 0.4425], ["Ti", "4b", 0.25, 0.1334, 0.8361], ["Ti", "4b", 0.25, 0.646, 0.3869], ["Ti", "8c", 0.0164, 0.1409, 0.5772], ["Ti", "8c", 0.1239, 0.1661, 0.2205], ["Ti", "8c", 0.1282, 0.6661, 0.7201], ["Au", "8c", 0.1241, 0.5196, 0.2181], ["Sn", "4a", 0, 0, 0.3376], ["Sn", "4b", 0.25, 0.0031, 0.1032], ["Sn", "4b", 0.25, 0.2027, 0.5198], ["Sn", "4b", 0.25, 0.6809, 0.0387], ["Sn", "8c", 0.0023, 0.1904, 0.9103]], "relaxed_in": "r²SCAN", "before_relaxation": {"source": "a calculated one from the Materials Project", "space_group": "P6_3/mcm", "cell": {"a": 8.32, "c": 5.656}, "sites": [["Ti", "4d", "1/3", "2/3", 0], ["Ti", "6g", 0.2818, 0, 0.25], ["Au", "2b", 0, 0, 0], ["Sn", "6g", 0.618, 0, 0.25]]}}, "notes_on_the_results": {"notes": ["The crystal's relaxation began in space group P6_3/mcm with 18 atoms in the primitive cell, and didn't keep that symmetry.", "Another structure of this formula, one from the Materials Project in space group P6_3/mcm, is level with the crystal, and has nearly the same volume.", "The magnetic order is undecided, since the lowest states are too close to rank with confidence."]}, "run_times": {"relaxation_and_ground_state": ["The learned potential PET-MAD, first guess at the structure, which DFT may not use (18 atoms): 15 s on 4 vCPUs (AMD EPYC).", "r²SCAN single point, 19 runs: from 9 s (18 atoms, 175 k-points, light settings) to 23 min (36 atoms, 180 k-points, spin-polarised) on 4 vCPUs, summing to 81 min.", "r²SCAN relaxation (18 atoms, 175 k-points, spin-polarised, 5 steps): 66 s on 4 vCPUs (Intel Xeon 6975P-C).", "r²SCAN relaxation, 4 runs (36 atoms, spin-polarised): from 81 s (100 k-points, 5 steps) to 3.0 min (72 k-points, 9 steps) on 16 vCPUs (AMD EPYC), summing to 9.1 min.", "r²SCAN single point, 3 runs (18 atoms, 175 k-points, spin-polarised, light settings): 3.9 to 6.4 min each on 4 vCPUs (Intel Xeon), summing to 15 min.", "r²SCAN single point (36 atoms, 126 k-points, spin-polarised, light settings): 28 s on one H100 GPU.", "r²SCAN single point (36 atoms, 126 k-points, spin-polarised, light settings): 6.1 min on 16 vCPUs (Intel Xeon Platinum 8259CL).", "r²SCAN single point with band energies (36 atoms, 180 k-points, bands at 76 k-points, spin-polarised): 12 s on one H100 GPU.", "r²SCAN single point with density of states (36 atoms, 36 k-points, 288-point k-mesh for the density of states, spin-polarised): 2.2 min on 16 vCPUs (AMD EPYC).", "r²SCAN+SOC single point with density of states (36 atoms, 36 k-points, 288-point k-mesh for the density of states): 8.7 min on 16 vCPUs (AMD EPYC).", "Together these used 13 vCPU-hours and 40 s of an H100."]}}